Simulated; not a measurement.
{"title": "CHF₃ breaking its C–F bond, on bare α-Al₂O₃(1-102)", "sort": "an etchant's dissociation", "process": "chemical etching, by neutral molecules or atoms in a vacuum, with no ions, light or solvent", "equation": "the surface + CHF₃(g) → CHF₂ (on 1 Al and 1 O) + F (on 1 Al)", "notation": "A star marks an atom that is bound to the rest of the solid, a dot a dangling bond, and (g) one molecule or atom in the gas.", "surface": "bare α-Al₂O₃(1-102).", "molecules": ["CHF₃, trifluoromethane"], "series": [{"series": "A molecule breaks one of its bonds on a bare surface (the surface: bare α-Al₂O₃(1-102))", "what_changes": "the etchant", "here": "CHF₃"}, {"series": "A molecule breaks one of its bonds on a bare surface (the etchant: CHF₃)", "what_changes": "the surface and its site", "here": "bare α-Al₂O₃(1-102)"}], "method": {"slab": "The slab was cut from the bulk crystal, with 3 layers of five planes, of which the lowest is held. Its back is bare and relaxed. For this record DFT relaxed all but the 50 held atoms of the slab's 150 (Al₆₀O₉₀), in a periodic cell of 10.80 by 11.29 Å at 87° (1.22 nm²) that is 25 Å high. The cell's sides and the held atoms' places were set beforehand, with our DFT code, another plane-wave PAW code.", "dft": "Plane-wave PAW DFT in VASP 6.6.1, with a cutoff of 500 eV, the Γ point alone, Gaussian smearing of 0.01 eV and a dipole correction. Each gas is one molecule in a box, at the same cutoff. The PAW datasets are VASP's Al, C_GW_new, F_GW_new, H_GW and O_GW_new, whose projectors are applied in real space on slabs. Structures were converged on r²SCAN+rVV10's own forces, to 0.03 eV/Å unless a doubt says otherwise, by our optimiser, in which a learned potential only chooses the next point. Each energy is then a single point from a fresh start, with its total moment held at a whole number. Where a closed shell on a slab had orbitals that polarise easily, or a narrow gap, a start with opposed moments was tried too, and a triplet if that won, if the gap was narrow or, in r²SCAN+rVV10, if one atom had filled and empty levels close together. A molecule with a small gap was tried at other total moments. Other methods began from r²SCAN+rVV10's moments, and on a slab kept an open shell's total. The lowest state is given, and that search can miss a lower one. The values in HSE06-D3(BJ), rev-vdW-DF2 and RPBE are such single points on r²SCAN+rVV10's structures, and not those methods' own minima or saddles. RPBE has no dispersion term, so can put a state that dispersion binds, as it does a large adsorbed molecule, far too high. Short launches in RPBE start each run, seed its spins, and print the charges of r²SCAN+rVV10's orbitals, which they then hold still. Their energies and forces, of which VASP can warn, aren't used. HSE06's exact exchange is on VASP's coarser grid (PRECFOCK = Fast), which by an estimate puts about 1% of such cases off by 0.02 to 0.05 eV, or over 10% of a small value.", "search": "Paths were searched with the potential PET-MAD (PET-MAD-S 1.6, learned from r²SCAN without spin), with D3(BJ) added. From 3 choices of reacting atoms it relaxed 112 poses with the bonds half made, tried to climb from 16 of them to saddles, and drove the bonds from 10 other starts, and found 15 paths, repeats included. 3 of the lowest paths were then tried in DFT. The record gives one that runs downhill from the gas if there is one, and otherwise the lowest, preferring those without side reactions. Each saddle has a negative curvature in DFT, and was followed down on both sides. A lower path, or another reaction altogether, may exist. Any barrier between the gas and the path's start wasn't searched for in DFT. Beside those counts, a second search from 37 new starts, with another learned potential, offered DFT no further path. The lowest product was also sought by a second search, from new starts.", "zero_point_terms": "They are harmonic, from the vibrations of 15 atoms at and around the reacting bonds, with all the others held. DFT's are from central differences of 0.03 Å, which soften the turning of an X–H, so that a free H₂'s or HF's reads up to about 200i cm⁻¹. "}, "known_errors": ["This sort of step hasn't been checked against measurements. Where 17 saddles from the same search were set against experiments, mostly for small molecules on silicon and metals, r²SCAN+rVV10's energy from the gas was off by 0.38 eV on average (70% of their mean size), and too low in 16. These checks, and any counts of repeated searches, are from calculations in our DFT code, another code. The quickest 26 of 28 steps that were searched afresh in both codes had the same sort of outcome, though in one a search found only a part of the path. Their r²SCAN+rVV10 barriers and other energies differed by a mean 0.018 eV (under 2%), and by at most 0.05 eV but for two reaction energies (0.13 and 0.28 eV), whose searches probably found different products. The other 2 weren't compared.", "In a random 44 steps with a whole barrier, a harder search from another seed moved that by a mean 0.04 eV (3%), and lowered no highest saddle by over 0.05 eV, but in two it found only a barrier 0.3 or 0.5 eV (5 or 48%) higher. Of eight with a partial or stray path, it lowered one by 1.05 eV (75% of those barriers' mean). Of 11 with no barrier, it gave a saddle in one. ", "Energies are electronic ones, extrapolated to no smearing, with no zero-point, thermal or entropy terms and no spin–orbit coupling. They hold for this slab and coverage, and the slab's size wasn't varied for this case.", "The usual search tries only some starts, at nearby pairs of sites, so for a dissociation it can miss a much easier route, such as an attack from another side or by a farther atom."], "reacting_bonds": {"mechanism_searched": "One C–F bond parts. The halves were drawn towards open atoms of the surface, but are free to end anywhere, or to part further.", "site_and_mechanism": "with F drawn to Al and C to O", "bonds_to_break": ["F153–C151"], "pairs_that_the_search_drew_together": ["Al131–F153", "O147–C151"]}, "outcome": "One saddle was found on the path. The lowest product found with no other bond of the gas parted is CHF₂ (on 2 Al and 1 O) + F (on 1 Al).", "values": [{"quantity": "barrier", "definition": "The energy of the saddle less that of the path's start.", "eV": {"r²SCAN+rVV10": 1.42, "HSE06-D3(BJ)": 1.6, "rev-vdW-DF2": 1.3, "RPBE": 1.35}, "agreement": "The slab's 3 methods with dispersion span 0.30 eV, or 21% of r²SCAN+rVV10's value.", "zero_point_term_to_add_eV": {"r²SCAN+rVV10": -0.07}}, {"quantity": "saddle's energy from the gas", "definition": "The energy of the saddle less that of the reactants apart. It's negative where the saddle lies below the gas's level.", "eV": {"r²SCAN+rVV10": 0.59, "HSE06-D3(BJ)": 0.96, "rev-vdW-DF2": 0.68, "RPBE": 1.47}, "agreement": "The slab's 3 methods with dispersion agree on the sign, and span 0.37 eV, or 63% of r²SCAN+rVV10's value. RPBE, without dispersion, has the same sign as r²SCAN+rVV10.", "zero_point_term_to_add_eV": {"r²SCAN+rVV10": -0.04}}, {"quantity": "reverse barrier", "definition": "The energy of the saddle less that of the path's end.", "eV": {"r²SCAN+rVV10": 2.48, "HSE06-D3(BJ)": 2.61, "rev-vdW-DF2": 2.4, "RPBE": 2.42}, "agreement": "The slab's 3 methods with dispersion span 0.21 eV, or 8% of r²SCAN+rVV10's value.", "zero_point_term_to_add_eV": {"r²SCAN+rVV10": -0.06}}, {"quantity": "largest rise", "definition": "Each method's own largest rise from one state to a later one, between the reactants and the products, among the states that it calculated. In r²SCAN+rVV10 it's from the path's start to the saddle.", "eV": {"r²SCAN+rVV10": 1.42, "HSE06-D3(BJ)": 1.6, "rev-vdW-DF2": 1.3, "RPBE": 1.47}, "agreement": "The slab's 3 methods with dispersion span 0.30 eV, or 21% of r²SCAN+rVV10's value.", "zero_point_term_to_add_eV": {"r²SCAN+rVV10": -0.07}}, {"quantity": "adsorption energy", "definition": "The energy of the path's start less that of the reactants apart. It's negative where the gas binds, before it reacts. Only places near the reacting sites were searched.", "eV": {"r²SCAN+rVV10": -0.83, "HSE06-D3(BJ)": -0.65, "rev-vdW-DF2": -0.62, "RPBE": 0.12}, "agreement": "The slab's 3 methods with dispersion agree on the sign, and span 0.21 eV, or 25% of r²SCAN+rVV10's value. RPBE, without dispersion, has the opposite sign to r²SCAN+rVV10.", "zero_point_term_to_add_eV": {"r²SCAN+rVV10": 0.03}}, {"quantity": "reaction energy", "definition": "The energy of the path's end less that of the reactants apart. It's negative where the step releases energy. The product is the minimum in which this path ends, and may not be the lowest.", "eV": {"r²SCAN+rVV10": -1.9, "HSE06-D3(BJ)": -1.65, "rev-vdW-DF2": -1.72, "RPBE": -0.96}, "agreement": "The slab's 3 methods with dispersion agree on the sign, and span 0.25 eV, or 13% of r²SCAN+rVV10's value. RPBE, without dispersion, has the same sign as r²SCAN+rVV10.", "zero_point_term_to_add_eV": {"r²SCAN+rVV10": 0.02}}, {"quantity": "reaction energy to the lowest product found", "definition": "The energy of the same bond's splitting, to the lowest product of a separate search over sites and conformers, which a learned potential proposed and DFT relaxed. No path to that product was calculated. This case's series take this value. Its route or site: with F drawn to Al and C to O. In it Al131 is bonded to F153, O146, O126, O121, O141 and O101; O141 is bonded to C151, Al131, Al136 and Al111; C151 is bonded to H152, O141, F155 and F154; F153 is bonded to Al131.", "eV": {"r²SCAN+rVV10": -2.33, "HSE06-D3(BJ)": -2.05, "rev-vdW-DF2": -2.09, "RPBE": -1.24}, "agreement": "The slab's 3 methods with dispersion agree on the sign, and span 0.28 eV, or 12% of r²SCAN+rVV10's value. RPBE, without dispersion, has the same sign as r²SCAN+rVV10."}], "rate_constants": {"about": "log₁₀ of rates in s⁻¹ over one saddle at one site, by harmonic transition-state theory. Each takes its method's energies, and r²SCAN+rVV10's quantum vibrations of the atoms that the zero-point terms cover, with those under 50 cm⁻¹ raised to that. The spread is that of the methods with dispersion. It isn't the whole error, since tunnelling, other paths, anharmonic motion and the other atoms' entropy are left out. None is given where a barrier is too low for the theory, or from a molecule that the method binds by under 3kT. They haven't been checked against measurements, and aren't rates of growth or etching.", "tables": [{"of": "From the gas over the saddle. It's for a free site and an ideal gas at 1 Torr, and holds while adsorbed molecules mostly desorb again. None is given where they would mostly fill the site.", "rates": [{"celsius": 25, "log10_per_second": {"r²SCAN+rVV10": null, "HSE06-D3(BJ)": -15.3, "rev-vdW-DF2": -10.6, "RPBE": -23.9}}, {"celsius": 250, "log10_per_second": {"r²SCAN+rVV10": -4.7, "HSE06-D3(BJ)": -8.3, "rev-vdW-DF2": -5.6, "RPBE": -13.2}, "spread_in_decades": 3.6}, {"celsius": 600, "log10_per_second": {"r²SCAN+rVV10": -2.2, "HSE06-D3(BJ)": -4.3, "rev-vdW-DF2": -2.7, "RPBE": -7.3}, "spread_in_decades": 2.1}]}, {"of": "From the path's start over the saddle. The molecule can desorb instead, so this doesn't rank gases by how readily they react.", "rates": [{"celsius": 25, "log10_per_second": {"r²SCAN+rVV10": -10.5, "HSE06-D3(BJ)": -13.7, "rev-vdW-DF2": -8.5, "RPBE": null}, "spread_in_decades": 5.2}, {"celsius": 250, "log10_per_second": {"r²SCAN+rVV10": -0.6, "HSE06-D3(BJ)": -2.4, "rev-vdW-DF2": 0.6, "RPBE": null}, "spread_in_decades": 3.0}, {"celsius": 600, "log10_per_second": {"r²SCAN+rVV10": 4.8, "HSE06-D3(BJ)": 3.7, "rev-vdW-DF2": 5.5, "RPBE": null}, "spread_in_decades": 1.8}]}, {"of": "Backwards from the path's end over the saddle.", "rates": [{"celsius": 25, "log10_per_second": {"r²SCAN+rVV10": -28.5, "HSE06-D3(BJ)": -30.6, "rev-vdW-DF2": -27.1, "RPBE": -27.5}, "spread_in_decades": 3.5}, {"celsius": 250, "log10_per_second": {"r²SCAN+rVV10": -10.7, "HSE06-D3(BJ)": -11.9, "rev-vdW-DF2": -9.9, "RPBE": -10.1}, "spread_in_decades": 2.0}, {"celsius": 600, "log10_per_second": {"r²SCAN+rVV10": -1.3, "HSE06-D3(BJ)": -2.0, "rev-vdW-DF2": -0.8, "RPBE": -0.9}, "spread_in_decades": 1.2}]}]}, "states": {"about": "All of these are r²SCAN+rVV10's, unless a key names another method. An atom's number is its place in the cell, and a bonded neighbour is any atom within about 1.3 times the sum of the covalent radii, which at a saddle can be a mere contact. Energies count from the surface before the step, with any arriving gas far away. An imaginary wavenumber is from DFT's curvature along a direction that the optimiser's model gave, so its size is roughly a lower limit. Stiff vibrations are the harmonic ones above 1300 cm⁻¹, of the atoms around the reacting bonds alone. A slab's gap and edges are those of the whole thin slab at its k-points, surface states and underside included, so they aren't the material's own. Where a molecule has no bound empty level, its LUMO is a state of its box. The dipole is the whole cell's, and is positive where its positive end is on top. Bader's charges are from VASP's smooth valence density, in basins that critic2 found, and in tests lay up to 0.23 e from those of our DFT code (about 6% of Si's, and 10% of H's). ", "in_order": [{"state": "the surface before the step", "is": "a minimum", "bonded_neighbours_Å": {"Al131": "O141 1.77, O146 1.83, O101 1.87, O121 1.89, O126 1.98", "O147": "Al136 1.77, Al132 1.83, Al117 1.93"}, "bader_charges_e": {"Al131": 2.5, "O147": -1.65}, "gap_eV": {"r²SCAN+rVV10": 4.76, "HSE06-D3(BJ)": 5.74}, "band_edges_from_the_vacuum_eV": {"r²SCAN+rVV10": {"highest_filled": -6.57, "lowest_empty": -1.81}, "HSE06-D3(BJ)": {"highest_filled": -7.38, "lowest_empty": -1.64}}, "dipole_e_Å": -0.01}, {"state": "the arriving gas", "is": "a molecule of CHF₃", "lengths_Å": {"F153–C151": 1.34}, "stiff_vibrations_per_cm": [1368, 1372, 3106], "bonded_neighbours_Å": {"C151": "H152 1.09, F153 1.34, F155 1.34, F154 1.34", "F153": "C151 1.34"}, "bader_charges_e": {"C151": 1.88, "F153": -0.67}, "homo_lumo_gap_eV": {"r²SCAN+rVV10": 9.81, "HSE06-D3(BJ)": 10.62}}, {"state": "the path's start", "is": "a minimum", "energy_eV": -0.83, "lengths_Å": {"F153–C151": 1.38, "Al131–F153": 2.18, "O147–C151": 2.94}, "stiff_vibrations_per_cm": [1331, 1405, 3106], "bonded_neighbours_Å": {"Al131": "O141 1.79, O146 1.83, O101 1.90, O121 1.91, O126 1.98, F153 2.18", "O147": "Al136 1.79, Al132 1.85, Al117 1.97", "C151": "H152 1.09, F154 1.31, F153 1.38, F155 1.38", "F153": "C151 1.38, Al131 2.18"}, "bader_charges_e": {"Al131": 2.51, "O147": -1.64, "C151": 1.7, "F153": -0.69, "sum over the atoms from the gas": -0.05}, "gap_eV": {"r²SCAN+rVV10": 4.78, "HSE06-D3(BJ)": 5.76}, "dipole_e_Å": 0.13, "other_bonds_since_the_reactants": "Al138–F155 formed"}, {"state": "the saddle", "is": "a saddle", "energy_eV": 0.59, "lengths_Å": {"F153–C151": 2.13, "Al131–F153": 1.77, "O147–C151": 2.29}, "imaginary_wavenumber_per_cm": 246, "stiff_vibrations_per_cm": [1318, 1440, 2871], "bonded_neighbours_Å": {"Al131": "F153 1.77, O146 1.82, O141 1.86, O126 1.98, O121 2.00, O101 2.09", "O147": "Al136 1.82, Al132 1.87, Al117 2.07", "C151": "H152 1.10, F154 1.27, F155 1.29", "F153": "Al131 1.77"}, "bader_charges_e": {"Al131": 2.52, "O147": -1.55, "C151": 1.51, "F153": -0.79, "sum over the atoms from the gas": -0.18}, "gap_eV": {"r²SCAN+rVV10": 2.8, "HSE06-D3(BJ)": 3.98}, "dipole_e_Å": 0.16}, {"state": "the path's end", "is": "a minimum", "energy_eV": -1.9, "lengths_Å": {"F153–C151": 2.88, "Al131–F153": 1.69, "O147–C151": 1.35}, "stiff_vibrations_per_cm": [1400, 3147], "bonded_neighbours_Å": {"Al131": "F153 1.69, O141 1.83, O146 1.83, O121 2.03, O126 2.07, O101 2.21", "O147": "C151 1.35, Al136 2.01, Al132 2.08, Al117 2.40", "C151": "H152 1.09, F154 1.34, F155 1.48, O147 1.35", "F153": "Al131 1.69"}, "bader_charges_e": {"Al131": 2.52, "O147": -1.43, "C151": 1.63, "F153": -0.86, "sum over the atoms from the gas": -0.33}, "gap_eV": {"r²SCAN+rVV10": 4.69, "HSE06-D3(BJ)": 5.69}, "dipole_e_Å": -0.3, "other_bonds_since_the_reactants": "Al138–F155 formed, and Al117–O147 parted"}]}, "structures": {"about": "Positions in Å of the reacting groups and the atoms that hold them, with the vacuum along +z. The minima and saddles are r²SCAN+rVV10's. The slab is periodic in its plane, so two bonded atoms may be printed a cell apart.", "the path's start": "O101 2.38 0.94 12.87; Al117 4.60 3.48 13.30; O121 4.72 1.80 14.06; O126 3.96 -0.71 14.08; Al131 3.09 0.98 14.64; Al132 5.51 5.51 14.57; Al136 2.42 4.27 14.55; Al138 6.61 1.99 14.64; O141 2.21 2.50 15.00; O146 1.72 -0.17 15.00; O147 4.14 4.35 15.00; C151 4.52 2.23 17.01; H152 4.00 3.04 16.50; F153 4.04 1.01 16.61; F154 4.47 2.25 18.33; F155 5.86 2.28 16.66", "the saddle": "O101 2.39 0.92 12.90; Al117 4.61 3.46 13.28; O121 4.73 1.81 14.06; O126 3.95 -0.73 14.08; Al131 3.13 0.90 14.85; Al132 5.52 5.53 14.56; Al136 2.40 4.29 14.53; Al138 6.61 1.99 14.58; O141 2.23 2.51 15.02; O146 1.68 -0.20 15.00; O147 4.14 4.38 15.07; C151 4.28 2.87 16.80; H152 3.46 2.75 16.08; F153 3.80 0.82 16.49; F154 4.04 3.29 17.97; F155 5.55 2.66 16.65", "the path's end": "O101 2.37 0.92 12.87; Al117 4.64 3.40 13.16; O121 4.70 1.83 14.05; O126 3.95 -0.73 14.08; Al131 3.12 0.95 14.95; Al132 5.61 5.57 14.51; Al136 2.31 4.23 14.54; Al138 6.54 2.02 14.72; O141 2.17 2.52 15.00; O146 1.67 -0.17 14.99; O147 4.16 4.33 15.32; C151 4.46 3.67 16.46; H152 3.75 2.91 16.78; F153 3.80 0.87 16.50; F154 4.76 4.55 17.43; F155 5.73 2.94 16.33"}, "run_times": ["search for the step's paths with the learned potential PET-MAD and D3(BJ) (155 atoms): 3,693 s on 16 vCPUs (AMD EPYC).", "starts for a second search with the learned potential PET-MAD and D3(BJ) (155 atoms): 473 s on 8 vCPUs (AMD EPYC).", "searches for saddles and their ends with a learned potential, and not DFT (155 atoms): 152 s on one shared H100.", "r²SCAN+rVV10 relaxation in VASP, with the learned potential PET-MAD choosing the steps, 7 runs (150 to 155 atoms): 275 to 967 s each on 32 vCPUs (AMD EPYC, Intel Xeon).", "r²SCAN+rVV10 single point in VASP, after a rough start in RPBE, 10 runs (150 to 155 atoms): 253 to 360 s each on 32 vCPUs (AMD EPYC, Intel Xeon).", "r²SCAN+rVV10 relaxation of a molecule in VASP, with the learned potential PET-MAD choosing the steps (5 atoms): 305 s on 8 vCPUs (AMD EPYC).", "r²SCAN+rVV10 single point of a molecule in VASP, after a rough start in RPBE (5 atoms): 122 s on 8 vCPUs (AMD EPYC).", "r²SCAN+rVV10 search for saddles and their ends in VASP, with the learned potential PET-MAD choosing the steps (155 atoms): 4,154 s on 32 vCPUs (Intel Xeon).", "search for the lowest product with the learned potential PET-MAD and D3(BJ) (155 atoms): 757 s on 16 vCPUs (AMD EPYC).", "first guesses at the step's saddles with the learned potential PET-MAD and D3(BJ) (155 atoms): 519 s on 16 vCPUs (AMD EPYC).", "relaxations with a learned potential, and not DFT (155 atoms): 53 s on one shared H100.", "checks of the proposed structures with the learned potential PET-MAD and D3(BJ) (155 atoms): 27 s on 8 vCPUs (AMD EPYC).", "rev-vdW-DF2 single point in VASP, after a rough start in RPBE, 5 runs (150 to 155 atoms): 195 to 321 s each on 16 vCPUs (AMD EPYC, Intel Xeon).", "RPBE single point in VASP, after a rough start in RPBE, 5 runs (150 to 155 atoms): 144 to 250 s each on 16 vCPUs (AMD EPYC, Intel Xeon).", "HSE06-D3(BJ) single point in VASP, after a rough start in RPBE, 5 runs (150 to 155 atoms): 389 to 736 s each on 32 vCPUs (AMD EPYC, Intel Xeon).", "rev-vdW-DF2 single point of a molecule in VASP, after a rough start in RPBE (5 atoms): 44 s on 8 vCPUs (Intel Xeon).", "RPBE single point of a molecule in VASP, after a rough start in RPBE (5 atoms): 19 s on 8 vCPUs (Intel Xeon).", "HSE06-D3(BJ) single point of a molecule in VASP, after a rough start in RPBE (5 atoms): 35 s on 8 vCPUs (Intel Xeon).", "r²SCAN+rVV10 force constants by finite differences in VASP, 4 runs (150 to 155 atoms): 4,494 to 7,971 s each on 32 vCPUs (AMD EPYC).", "r²SCAN+rVV10 force constants by finite differences in VASP (5 atoms): 660 s on 8 vCPUs (AMD EPYC)."]}